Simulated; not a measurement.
{"formula": "MgFe2O4", "space_group": "Imma", "property": "the electronic and static permittivities, Born charges and optical vibrations at Γ", "method": {"name": "the dielectric response, starting from the crystal as relaxed in PBE0", "program": "our DFT code", "run_in": "PBE0", "as_run": ["Our DFT code calculated the response to a field and the vibrations at Γ by perturbation theory in PBE0, for the relaxed crystal, in its magnetic order. The force constants come from a coarser k-mesh than usual, on which soft polar vibrations come out too soft."], "by_quantity": ["birefringence: PBE0, of the electrons alone, at long wavelengths; in size", "refractive index: PBE0, of the electrons alone, at long wavelengths"], "in_general": "Perturbation theory gives the electronic permittivity and, except in most magnets, the Born charges. Where it can't take the ground state's functional, another stands in. Harmonic vibrations give the ions' part. Against measurements, r²SCAN's electronic permittivity was typically 5% off (HSE06's 2%), at worst 31% high or 66% low, and the top frequency 3%. Across 120 crystals, r²SCAN's static permittivity was typically 4% off below 20, and 21% above. Our DFT code gives the electrons' response and force constants. A repeat uses VASP. Our own scripts take slopes where runs give only forces or Berry phases, impose symmetry and sum rules, find the modes, and apply Gonze and Lee's formulas.", "caveats": ["The real crystal is a cubic spinel that is mostly inverse, with Mg and Fe mixed on the octahedral sites. This is an ordered model of the wholly inverse one, in Imma, whose a and b axes lie at 45° to the cube's."]}, "notes": ["Our DFT code calculated the response to a field and the vibrations at Γ by perturbation theory in PBE0, for the relaxed crystal, in its magnetic order. The force constants come from a coarser k-mesh than usual, on which soft polar vibrations come out too soft."], "structure": {"cell": {"a": 5.913, "b": 5.916, "c": 8.347}, "sites": [["Mg", "4a", 0, 0, 0], ["Fe", "4c", 0.25, 0.25, 0.25], ["Fe", "4e", 0, 0.25, 0.6192], ["O", "8h", 0, 0.0133, 0.2489], ["O", "8i", 0.2417, 0.25, 0.0121]], "relaxed_in": "PBE0", "starting_structure": "a guess, made by putting its elements into the structure of NiFe2O4 from the Materials Project"}, "values": {"electronic_permittivity": 4.64, "static_permittivity": 14.4, "refractive_index": 2.154, "birefringence": 0.064, "lowest_optical_vibration_at_Γ_in_cm⁻¹": 142, "highest_vibration_at_Γ_without_the_longitudinal_shift_in_cm⁻¹": 719, "highest_vibration_at_Γ_with_the_longitudinal_shift_in_cm⁻¹": 739}, "notes_on_the_results": {"notes": ["Electronic permittivity ε∞, with the ions held: 4.50 along a, 4.64 along b and 4.77 along c, with a mean of 4.64. Well below the gap and above the vibrations, the mean gives a refractive index of 2.154, and the birefringence is 0.064.", "Born charges in e, as means over directions: Mg +2.17 (principal values +1.83, +2.27 and +2.40), Fe1 +3.78 (principal values +3.35, +3.38 and +4.62), Fe2 +3.21 (principal values +2.84, +3.30 and +3.49), O1 −2.40 (principal values −3.30, −2.29 and −1.59), O2 −2.18 (principal values −3.24, −1.85 and −1.46).", "Static permittivity, with the ions free and the cell held: 17.4 along a, 12.3 along b and 13.5 along c, with a mean of 14.4. Of the 9.76 that the ions add to the mean, 2.58 comes from the vibration at 318 cm⁻¹ (kinetic energy 79% O and 16% Fe), 1.66 from that at 378 cm⁻¹ (61% O, 27% Fe and 12% Mg) and 0.98 from that at 388 cm⁻¹ (60% O and 34% Fe). The lowest vibration that adds 0.1 or more is at 152 cm⁻¹ (74% Fe, 16% Mg and 10% O), and adds 0.80. The polar vibrations' mean frequency, weighted by what each adds and taken over inverse squares, is 299 cm⁻¹.", "Optical vibrations at Γ, without the longitudinal shift, run from 142 to 719 cm⁻¹, and number 39. The lowest one's kinetic energy is 86% Fe, and the highest one's 100% O. With the field that a long polar wave brings, the highest frequency in any direction is 739 cm⁻¹, and that vibration's kinetic energy is 80% O and 15% Fe."]}, "run_times": {"this_calculation": ["Our DFT code, PBE0 DFPT Γ-point phonons with their ground state (14 atoms, 3×3×3 k-mesh, spin-polarised): 11 min on 16 vCPUs (AMD EPYC).", "Our DFT code, PBE0 single point (14 atoms, 4×4×4 k-mesh, spin-polarised): 24 s on 16 vCPUs (AMD EPYC).", "Our DFT code, PBE0 DFPT permittivity and Born charges with their ground state (14 atoms, 4×4×4 k-mesh, spin-polarised): 11 min on 32 vCPUs (AMD EPYC).", "Together these used 8.7 vCPU-hours."]}}